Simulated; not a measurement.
{"formula": "LaCo4Sn12", "space_group": "Im-3", "property": "Mössbauer parameters", "of": {"nucleus": "119Sn"}, "method": {"name": "r²SCAN", "program": "dft", "known_error": "In our tests its isomer shifts missed 27 measured ones by 0.12 mm/s on average, and its splittings were typically a quarter off, and too large for tin(II)."}, "notes": ["The parameters are for atoms at rest. Velocities are for the γ ray of 23.87 keV. The splitting has the sign of eQVzz, for the excited level's tabulated quadrupole moment Q of −132 mb (Stone, IAEA, INDC(NDS)-0833, 2021).", "The hyperfine field rests on the calculated magnetic order, leaves out its orbital and dipolar parts, and isn't given as a value. At Sb in Pd₂MnSb it was 15% too large (Phys. Rev. C 13, OSTI 7362589).", "The isomer shift is against CaSnO₃ or SnO₂, from the density at the nucleus by a straight line that is fitted to the measured shifts of 27 sites. How well it ranks similar crystals hasn't been tested.", "Spin–orbit coupling is left out, which can move the gradients at and beside Sn. In our tests it moved some heavy elements' by next to nothing, and Bi's in Bi₂Se₃ by over half.", "The gradients are those of the magnetic state, whose order, uneven filling of the orbitals or slight distortion can give a site a gradient or an asymmetry that the structure's symmetry forbids.", "A range runs over a site's atoms, which the magnetic state makes differ.", "The remaining notes are on the crystal's structure and ground state.", "r²SCAN puts the magnetic metals Cr, Fe and Co too low in energy beside many of their compounds, so one that has been made can seem unstable, most of all where that element is among its competing phases. r²SCAN puts grey tin, the reference for Sn, about 0.1 eV per atom too far below white tin, the metal (against the real difference in Mehl et al., arXiv:2010.07168). So a metal's formation energy can be about 0.1 eV too high for each Sn atom, as our fit to measured intermetallics also finds, with a wide scatter. That changes its energy above the hull only where elemental Sn is a competing phase.", "r²SCAN can give a metal moments that are too large, or that the real one lacks, and can choose the wrong order."], "caution": "The crystal's structure or ground state is in some doubt; see the notes after the results.", "values": {"sites": {"Sn": {"isomer_shift_mm_per_s": 2.23, "quadrupole_splitting_mm_per_s": 1.79, "Vzz_1e21_V_per_m2": -20.6, "asymmetry": {"from": 0.55, "to": 0.58}, "Vzz_axis": "along ⟨100⟩", "contact_hyperfine_field_T": null}}}, "structure": {"cell": {"a": 9.194}, "sites": [["La", "2a", 0, 0, 0], ["Co", "8c", 0.25, 0.25, 0.25], ["Sn", "24g", 0, 0.1717, 0.3341]], "relaxed_in": "r²SCAN", "starting_structure": "a calculated one from the Alexandria database"}, "ground_state": {"method": "r²SCAN", "program": "dft", "energy_above_hull_meV_per_atom": 110, "magnetic_order": "antiferromagnetic", "kind_of_order_is_decided_in_this_method": false}, "notes_on_the_results": {"notes": ["At Sn the calculation gives a contact hyperfine field of size 0.0 to 4.7 T.", "By Löwdin's projections, Sn's valence shell holds 1.53 s and 2.56 p electrons, of which the p orbital along the axis of Vzz holds 0.97 electrons, and the two across it 0.79 each on average. These counts move charge from anions to cations, so they compare only between sites with like neighbours, and to about 0.03 electron. In our tests an imbalance of under 0.2 electron followed the gradient poorly. In a few test crystals an s electron was worth about +3.6 mm/s of shift, and a p electron −0.4.", "The remaining notes are on the crystal's structure and ground state.", "The magnetic order is undecided, since the lowest states are too close to rank with confidence."]}, "run_times": {"this_property": ["r²SCAN single point with electric field gradients, 2 runs (34 atoms, spin-polarised): 3.0 min (5×5×5 k-mesh) and 6.3 min (128 k-points) on 16 vCPUs (Intel Xeon).", "r²SCAN single point (34 atoms, 128 k-points, spin-polarised): 4.8 min on 16 vCPUs (Intel Xeon).", "Together these used 3.8 vCPU-hours."]}}